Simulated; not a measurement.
{"material": "amorphous Mg₀.₈Al₀.₂O₁.₁ on Ge", "family": "amorphous insulators on silicon, germanium and other cubic channels", "design": {"channel": "Ge", "host": "Mg", "guest": "Al", "share": 0.2, "nitrogen": 0}, "what": "one cell of amorphous Mg₀.₈Al₀.₂O₁.₁", "formula": "Al12Mg48O66", "method": "Quenched from the melt with the learned potential PET-MAD, which also gave the vibrations, and relaxed with its cell in r²SCAN (our DFT code). The gap with vibrations is from one snapshot, so its difference from the gap at rest is noisy. A gap is at Γ. It passes over one filled level for every 20 anions, and up to as many empty ones that are spread over fewer than ten atoms. The optical permittivity is from r²SCAN in VASP.", "check_against_measurements": {"summary": "This method failed its check, against internal photoemission from one group on 12 channels and photoemission from seven groups on silicon. Between channels, a change in the insulator's conduction edge over the channel's valence edge was 0.68 eV off (root mean square), where 0.5 was allowed and predicting no change gives 0.70. A change of insulator was 0.69 eV off for electrons, against 0.64, and 0.87 for holes, against 0.92. Without silica, both were about twice as far off as predicting no change. Against internal photoemission, the conduction edges of insulators other than silica lay 0.5 eV too low on silicon, on average, and 0.5 eV too high on germanium. Barriers for holes were 0.7 eV too high on average, and Al₂O₃'s and HfO₂'s on silicon 0.9 to 2.3 eV too high. Nine of the alloy channels weren't compared, SiGe among them. The channel's gap, which the barrier for electrons subtracts, is unchecked, as are the density, the permittivity and the bonds.", "properties": {}}, "caveats": ["By our own rule, a cell is partly crystallised if its cations' strongest Bragg peak is over half a perfect crystal's. Glassy ones have 0.15 to 0.4 of it, and some lie between.", "The hybrid's gaps of these glasses can miss those of real films by about 2 eV either way. Silica's is 9.9 eV against a measured 8.9 (Afanas'ev and Stesmans, 2000)."], "quench_ps": 14.1, "partly_crystallised": false, "density_g_cm3": 2.733, "optical_permittivity_zz": 2.721, "gap_ev": {"r2scan": 3.605, "hse06": 4.6, "dielectric_dependent_pbe0": 6.452, "dielectric_dependent_pbe0_with_vibrations": 6.244}, "cations": {"Al": {"anions_around": 4.0, "median_bond_angstrom": 1.761}, "Mg": {"anions_around": 4.292, "median_bond_angstrom": 2.003}}, "largest_force_left_ev_angstrom": 0.021, "structure_from_learned_potential": {"lattice_angstrom": [[11.562, 0.0, 0.0], [0.0, 11.562, 0.0], [0.0, 0.0, 11.562]], "sites_fractional": [["Mg", 0.8542, 0.9312, 0.9772], ["O", 0.8851, 0.6869, 0.4019], ["Mg", 0.8059, 0.6538, 0.0106], ["O", 0.8587, 0.9082, 0.3321], ["Mg", 0.5922, 0.6466, 0.5054], ["Mg", 0.7989, 0.8136, 0.4718], ["Mg", 0.5552, 0.2558, 0.891], ["Mg", 0.8868, 0.8484, 0.7289], ["Al", 0.7695, 0.0353, 0.3276], ["O", 0.6373, 0.805, 0.5166], ["O", 0.8015, 0.3959, 0.3642], ["O", 0.491, 0.9555, 0.6443], ["Mg", 0.1651, 0.1921, 0.185], ["Al", 0.5481, 0.3375, 0.1562], ["O", 0.1096, 0.8551, 0.6962], ["Al", 0.365, 0.3826, 0.7816], ["O", 0.9246, 0.6964, 0.6543], ["Mg", 0.6553, 0.9012, 0.6568], ["O", 0.2707, 0.8279, 0.1467], ["Al", 0.8676, 0.0732, 0.5676], ["O", 0.6378, 0.6682, 0.9507], ["O", 0.6211, 0.2456, 0.057], ["O", 0.692, 0.99, 0.0043], ["Mg", 0.1142, 0.945, 0.8481], ["O", 0.9897, 0.4415, 0.7087], ["O", 0.0531, 0.0285, 0.2642], ["Al", 0.1144, 0.9436, 0.573], ["O", 0.6359, 0.571, 0.368], ["O", 0.1139, 0.59, 0.0799], ["O", 0.622, 0.0119, 0.3435], ["O", 0.5318, 0.781, 0.2291], ["Mg", 0.386, 0.9006, 0.7658], ["Mg", 0.3816, 0.2755, 0.3235], ["O", 0.7828, 0.129, 0.4512], ["O", 0.422, 0.6791, 0.504], ["O", 0.3059, 0.3945, 0.4154], ["Al", 0.1201, 0.3222, 0.9117], ["Mg", 0.3633, 0.5069, 0.1524], ["O", 0.3524, 0.4701, 0.6555], ["O", 0.0557, 0.4664, 0.2851], ["O", 0.009, 0.2505, 0.1906], ["O", 0.4447, 0.8825, 0.9272], ["Mg", 0.4703, 0.844, 0.5095], ["O", 0.9478, 0.9655, 0.8346], ["Mg", 0.4889, 0.1292, 0.6605], ["Mg", 0.02, 0.6843, 0.5076], ["O", 0.5607, 0.2899, 0.3015], ["Mg", 0.8689, 0.4091, 0.8621], ["Mg", 0.3438, 0.3147, 0.5588], ["O", 0.1785, 0.2862, 0.5959], ["Mg", 0.0608, 0.4225, 0.1154], ["O", 0.5455, 0.4912, 0.1298], ["Mg", 0.8154, 0.2996, 0.5035], ["O", 0.4552, 0.0173, 0.1678], ["Mg", 0.5194, 0.5468, 0.9656], ["Mg", 0.9449, 0.3401, 0.3123], ["Mg", 0.5525, 0.0756, 0.0505], ["Mg", 0.311, 0.5637, 0.4441], ["O", 0.855, 0.5862, 0.8578], ["O", 0.2276, 0.4104, 0.8419], ["O", 0.8072, 0.1208, 0.212], ["O", 0.1865, 0.3154, 0.0499], ["O", 0.3575, 0.5962, 0.9992], ["Mg", 0.3305, 0.2323, 0.0414], ["Mg", 0.2884, 0.9873, 0.199], ["O", 0.7345, 0.3868, 0.7659], ["O", 0.8151, 0.9368, 0.5992], ["Mg", 0.0171, 0.2833, 0.6508], ["Mg", 0.6057, 0.4235, 0.6749], ["O", 0.3764, 0.244, 0.7193], ["O", 0.591, 0.5916, 0.6701], ["O", 0.8222, 0.2258, 0.8931], ["Mg", 0.1294, 0.6164, 0.2468], ["Mg", 0.6137, 0.6324, 0.2092], ["O", 0.0773, 0.8493, 0.4607], ["Mg", 0.0841, 0.764, 0.0691], ["Mg", 0.1246, 0.1659, 0.4655], ["Mg", 0.2282, 0.1506, 0.7128], ["O", 0.1183, 0.6128, 0.7854], ["O", 0.4944, 0.4126, 0.8536], ["O", 0.0881, 0.2088, 0.8121], ["O", 0.2399, 0.0888, 0.0764], ["Mg", 0.3634, 0.7579, 0.271], ["O", 0.3921, 0.3312, 0.1594], ["O", 0.2628, 0.0133, 0.8102], ["Al", 0.9655, 0.5876, 0.751], ["Mg", 0.6364, 0.4093, 0.3895], ["O", 0.2533, 0.1525, 0.3295], ["Mg", 0.7042, 0.6527, 0.7881], ["Mg", 0.602, 0.1788, 0.4278], ["O", 0.1468, 0.564, 0.5184], ["O", 0.0013, 0.4003, 0.9582], ["Mg", 0.9552, 0.128, 0.8787], ["Mg", 0.8771, 0.7548, 0.2207], ["O", 0.6429, 0.3267, 0.5363], ["O", 0.1747, 0.7991, 0.9207], ["O", 0.016, 0.0608, 0.5545], ["O", 0.721, 0.8251, 0.7928], ["O", 0.0467, 0.7719, 0.2396], ["O", 0.9054, 0.7896, 0.0481], ["O", 0.445, 0.1776, 0.4943], ["O", 0.2984, 0.6045, 0.2787], ["Mg", 0.1672, 0.4798, 0.6736], ["Al", 0.5199, 0.9277, 0.2691], ["Al", 0.0207, 0.8939, 0.3268], ["O", 0.6197, 0.17, 0.7554], ["Mg", 0.8066, 0.5592, 0.3333], ["O", 0.4396, 0.1521, 0.9483], ["Mg", 0.4214, 0.6255, 0.6661], ["O", 0.8583, 0.202, 0.654], ["O", 0.9353, 0.0718, 0.0355], ["O", 0.2314, 0.0403, 0.5624], ["O", 0.3955, 0.9114, 0.3689], ["O", 0.3305, 0.7425, 0.7398], ["Al", 0.1853, 0.748, 0.774], ["Al", 0.752, 0.2374, 0.759], ["O", 0.7809, 0.625, 0.1771], ["Mg", 0.343, 0.056, 0.4413], ["Al", 0.9548, 0.1095, 0.1782], ["Mg", 0.7693, 0.1521, 0.0416], ["Mg", 0.3398, 0.019, 0.9596], ["Mg", 0.6138, 0.8451, 0.9329], ["Mg", 0.1288, 0.4145, 0.4346], ["Mg", 0.1983, 0.5575, 0.9396], ["Mg", 0.3372, 0.7686, 0.0028], ["O", 0.9978, 0.2925, 0.4657]]}, "structure_after_r2scan": {"lattice_angstrom": [[11.721, 0.232, 0.066], [0.232, 11.363, -0.166], [0.066, -0.166, 11.623]], "sites_fractional": [["Mg", 0.8552, 0.9307, 0.9779], ["O", 0.8884, 0.6844, 0.4022], ["Mg", 0.8018, 0.6531, 0.011], ["O", 0.8583, 0.9046, 0.3323], ["Mg", 0.591, 0.6415, 0.5096], ["Mg", 0.7939, 0.8141, 0.4691], ["Mg", 0.5616, 0.2526, 0.8932], ["Mg", 0.8767, 0.8487, 0.7311], ["Al", 0.772, 0.0367, 0.3257], ["O", 0.6366, 0.8005, 0.5167], ["O", 0.8071, 0.3966, 0.3655], ["O", 0.4879, 0.9509, 0.6484], ["Mg", 0.1728, 0.2158, 0.1778], ["Al", 0.5449, 0.3387, 0.1589], ["O", 0.1199, 0.8533, 0.6936], ["Al", 0.3651, 0.3776, 0.7826], ["O", 0.9291, 0.6977, 0.6571], ["Mg", 0.6513, 0.897, 0.6583], ["O", 0.2781, 0.8419, 0.1475], ["Al", 0.8643, 0.07, 0.5684], ["O", 0.6369, 0.6647, 0.9527], ["O", 0.6193, 0.2443, 0.0593], ["O", 0.6923, 0.9884, 0.0077], ["Mg", 0.1139, 0.9508, 0.8429], ["O", 0.9878, 0.4388, 0.7117], ["O", 0.0426, 0.0351, 0.2881], ["Al", 0.116, 0.937, 0.5705], ["O", 0.6366, 0.5723, 0.3661], ["O", 0.1122, 0.5907, 0.0782], ["O", 0.6281, 0.0117, 0.3439], ["O", 0.5329, 0.7834, 0.2247], ["Mg", 0.385, 0.8941, 0.7663], ["Mg", 0.3859, 0.2717, 0.3221], ["O", 0.7846, 0.1277, 0.452], ["O", 0.4219, 0.6773, 0.5103], ["O", 0.3116, 0.3953, 0.416], ["Al", 0.1178, 0.322, 0.9088], ["Mg", 0.3636, 0.5127, 0.1542], ["O", 0.3578, 0.4659, 0.6603], ["O", 0.0675, 0.4652, 0.2859], ["O", 0.0124, 0.2517, 0.1893], ["O", 0.4443, 0.8846, 0.9274], ["Mg", 0.4711, 0.8426, 0.5095], ["O", 0.9459, 0.9633, 0.8344], ["Mg", 0.4891, 0.1252, 0.6601], ["Mg", 0.0195, 0.6799, 0.5104], ["O", 0.5608, 0.2916, 0.3016], ["Mg", 0.8706, 0.4116, 0.8548], ["Mg", 0.3437, 0.3151, 0.5589], ["O", 0.1797, 0.3019, 0.6005], ["Mg", 0.055, 0.43, 0.1117], ["O", 0.5423, 0.4929, 0.1311], ["Mg", 0.8169, 0.2977, 0.5012], ["O", 0.4606, 0.0318, 0.1802], ["Mg", 0.5177, 0.5472, 0.967], ["Mg", 0.9546, 0.3471, 0.3156], ["Mg", 0.5507, 0.0765, 0.054], ["Mg", 0.308, 0.5687, 0.4443], ["O", 0.8559, 0.5895, 0.8573], ["O", 0.2265, 0.4059, 0.8415], ["O", 0.8112, 0.1234, 0.2143], ["O", 0.1876, 0.3296, 0.0456], ["O", 0.3562, 0.5987, 0.003], ["Mg", 0.3337, 0.2449, 0.0332], ["Mg", 0.2961, 0.0042, 0.1948], ["O", 0.7313, 0.3895, 0.7703], ["O", 0.8076, 0.9369, 0.6016], ["Mg", 0.0191, 0.2798, 0.6425], ["Mg", 0.6031, 0.418, 0.6769], ["O", 0.3724, 0.2371, 0.7169], ["O", 0.5902, 0.5894, 0.6726], ["O", 0.8122, 0.2174, 0.8942], ["Mg", 0.132, 0.6194, 0.2457], ["Mg", 0.6152, 0.6319, 0.2087], ["O", 0.0804, 0.8395, 0.4582], ["Mg", 0.073, 0.7632, 0.062], ["Mg", 0.1025, 0.1372, 0.4307], ["Mg", 0.227, 0.15, 0.7045], ["O", 0.1172, 0.6107, 0.79], ["O", 0.49, 0.4079, 0.857], ["O", 0.0865, 0.203, 0.8114], ["O", 0.2458, 0.1023, 0.0715], ["Mg", 0.3651, 0.7667, 0.2666], ["O", 0.3913, 0.3336, 0.161], ["O", 0.262, 0.0139, 0.8054], ["Al", 0.9679, 0.5892, 0.7533], ["Mg", 0.642, 0.4084, 0.3864], ["O", 0.2527, 0.1514, 0.3205], ["Mg", 0.7022, 0.6456, 0.7898], ["Mg", 0.602, 0.1805, 0.4297], ["O", 0.1489, 0.5618, 0.5235], ["O", 0.9916, 0.3898, 0.9603], ["Mg", 0.954, 0.1304, 0.8847], ["Mg", 0.8782, 0.7531, 0.219], ["O", 0.6451, 0.3295, 0.5323], ["O", 0.1694, 0.8033, 0.9225], ["O", 0.0103, 0.0514, 0.552], ["O", 0.7156, 0.8211, 0.7923], ["O", 0.0447, 0.7745, 0.233], ["O", 0.9, 0.7861, 0.0481], ["O", 0.4456, 0.1755, 0.4925], ["O", 0.2977, 0.614, 0.2808], ["Mg", 0.1676, 0.4721, 0.6745], ["Al", 0.5233, 0.9317, 0.2727], ["Al", 0.0173, 0.8903, 0.3317], ["O", 0.621, 0.1738, 0.7459], ["Mg", 0.804, 0.5617, 0.3342], ["O", 0.4446, 0.153, 0.9456], ["Mg", 0.4217, 0.6207, 0.6684], ["O", 0.8589, 0.2048, 0.6522], ["O", 0.9408, 0.0677, 0.0398], ["O", 0.2237, 0.0388, 0.5525], ["O", 0.403, 0.9132, 0.3727], ["O", 0.3308, 0.7339, 0.7547], ["Al", 0.1848, 0.7441, 0.7771], ["Al", 0.7521, 0.2366, 0.7587], ["O", 0.7825, 0.6225, 0.177], ["Mg", 0.3395, 0.0601, 0.4403], ["Al", 0.9586, 0.1112, 0.1823], ["Mg", 0.7678, 0.1515, 0.0475], ["Mg", 0.3394, 0.0272, 0.9502], ["Mg", 0.6125, 0.8448, 0.9342], ["Mg", 0.1389, 0.4055, 0.4411], ["Mg", 0.2042, 0.5558, 0.942], ["Mg", 0.3333, 0.7753, 0.0007], ["O", 0.0024, 0.2853, 0.462]]}, "run_times": ["r²SCAN and HSE06 on the channel's crystal in our DFT code (8 atoms): 44 s on 16 vCPUs (Intel Xeon).", "melt, quench and vibrations of the glass with PET-MAD, 6 runs (126 atoms): 2,616 to 4,400 s each on 4 vCPUs (AMD EPYC).", "r²SCAN relaxation of the glass in our DFT code, 6 runs (126 atoms): 61 to 354 s each on 16 vCPUs (AMD EPYC, Intel Xeon).", "levels of the glass in our DFT code, once with HSE06 and twice with dielectric-dependent PBE0, 6 runs (126 atoms): 252 to 393 s each on 16 vCPUs (AMD EPYC, Intel Xeon).", "melt and quench of the insulator on the channel with PET-MAD, 10 runs (272 atoms): 838 to 3,652 s each on 16 vCPUs (AMD EPYC, Intel Xeon).", "r²SCAN relaxation of the stack in our DFT code, 10 runs (272 atoms): 237 to 518 s each on 16 vCPUs (AMD EPYC, Intel Xeon)."]}